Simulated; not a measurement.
{"series": "Ions by the loss of X from BPhX2, in the gas", "what_changes": "the ligand X", "about": "These values are gathered from the members' own records, and the series may have further members that aren't given here. A pair of members is compared in the methods that have both. The methods disagree on it if two put it in opposite orders, each by more than any stated margin, and it's otherwise too close to tell if one is within that margin. Signs are counted likewise. A percentage is null where the mean size is within the margin. Agreement between methods doesn't show that they're right.", "quantities": [{"quantity": "the threshold at 0 K of dissociative attachment, with the electron on what is lost, in eV", "methods_and_checks": ["A threshold is the least energy that an electron has to bring for the parts at rest, with no barrier or resonance calculated, and a negative one means that the step gives out energy. Single points in PySCF, in a triple-zeta basis with diffuse functions (quadruple zeta for CCSD(T)), on ωB97X-D3(BJ) structures, with a shared spin–orbit shift and, unless the value is vertical, zero-point energy. A member may never have been made. Each ion has the lowest form that any start reached. Other isomers weren't searched for, and may lie lower. Thresholds of attachment aren't checked against measurements."], "members": [{"member": "e⁻ + BH2Ph → BHPh + H⁻ (X = H)", "ωB97M-V": 3.8, "PBE0-D3(BJ)": 3.74, "r²SCAN-D4": 3.61, "B2GP-PLYP-D3(BJ)": 3.93, "CCSD(T)": 3.78}, {"member": "e⁻ + BMe2Ph → BMePh + CH3⁻ (X = Me)", "ωB97M-V": 4.46, "PBE0-D3(BJ)": 4.37, "r²SCAN-D4": 4.2, "B2GP-PLYP-D3(BJ)": 4.38, "CCSD(T)": 4.35}, {"member": "e⁻ + BPhCl2 → BPhCl + Cl⁻ (X = Cl)", "ωB97M-V": 1.75, "PBE0-D3(BJ)": 1.65, "r²SCAN-D4": 1.53, "B2GP-PLYP-D3(BJ)": 1.66, "CCSD(T)": 1.69}], "agreement": {"margin": 0.05, "all methods": {"on_each_member's_sign": {"agree": 3, "disagree": 0}, "on_each_pair's_order": {"agree": 3, "disagree": 0}}, "PBE0-D3(BJ) against ωB97M-V": {"on_each_member's_sign": {"agree": 3, "disagree": 0}, "on_each_pair's_order": {"agree": 3, "disagree": 0}, "mean_difference": -0.0833, "mean_absolute_difference_as_percent_of_the_mean_size": 2.5, "mean_absolute_difference_in_changes_between_members_as_percent_of_their_mean_size": 1.5}, "r²SCAN-D4 against ωB97M-V": {"on_each_member's_sign": {"agree": 3, "disagree": 0}, "on_each_pair's_order": {"agree": 3, "disagree": 0}, "mean_difference": -0.223, "mean_absolute_difference_as_percent_of_the_mean_size": 6.7, "mean_absolute_difference_in_changes_between_members_as_percent_of_their_mean_size": 2.6}, "B2GP-PLYP-D3(BJ) against ωB97M-V": {"on_each_member's_sign": {"agree": 3, "disagree": 0}, "on_each_pair's_order": {"agree": 3, "disagree": 0}, "mean_difference": -0.0133, "mean_absolute_difference_as_percent_of_the_mean_size": 3.0, "mean_absolute_difference_in_changes_between_members_as_percent_of_their_mean_size": 8.1}, "CCSD(T) against ωB97M-V": {"on_each_member's_sign": {"agree": 3, "disagree": 0}, "on_each_pair's_order": {"agree": 3, "disagree": 0}, "mean_difference": -0.0633, "mean_absolute_difference_as_percent_of_the_mean_size": 1.9, "mean_absolute_difference_in_changes_between_members_as_percent_of_their_mean_size": 3.3}}}, {"quantity": "the threshold at 0 K of dissociative ionisation, in eV", "methods_and_checks": ["A threshold is the least energy that an electron has to bring for the parts at rest, with no barrier or resonance calculated, and a negative one means that the step gives out energy. Single points in PySCF, in a triple-zeta basis with diffuse functions (quadruple zeta for CCSD(T)), on ωB97X-D3(BJ) structures, with a shared spin–orbit shift and, unless the value is vertical, zero-point energy. A member may never have been made. Each ion has the lowest form that any start reached. Other isomers weren't searched for, and may lie lower. The check that follows covers only the members that are marked as within it. On 16 measured thresholds of dissociative ionisation (of halomethanes, three hydrides and three carbonyls), ωB97M-V is off by a mean of 0.25 eV (2.1%), which passes the limit of 3% that was set beforehand, as do its trends."], "members": [{"member": "e⁻ + BH2Ph → BHPh⁺ + H + 2 e⁻ (X = H)", "ωB97M-V": 10.91, "PBE0-D3(BJ)": 10.86, "r²SCAN-D4": 10.87, "B2GP-PLYP-D3(BJ)": 10.85, "CCSD(T)": 11.01}, {"member": "e⁻ + BMe2Ph → BMePh⁺ + CH3 + 2 e⁻ (X = Me)", "ωB97M-V": 10.1, "PBE0-D3(BJ)": 10.06, "r²SCAN-D4": 9.87, "B2GP-PLYP-D3(BJ)": 10.01, "CCSD(T)": 10.2}, {"member": "e⁻ + BPhCl2 → BPhCl⁺ + Cl + 2 e⁻ (X = Cl)", "ωB97M-V": 11.53, "PBE0-D3(BJ)": 11.55, "r²SCAN-D4": 11.52, "B2GP-PLYP-D3(BJ)": 11.45, "CCSD(T)": 11.59}], "agreement": {"margin": 0.05, "all methods": {"on_each_member's_sign": {"agree": 3, "disagree": 0}, "on_each_pair's_order": {"agree": 3, "disagree": 0}}, "PBE0-D3(BJ) against ωB97M-V": {"on_each_member's_sign": {"agree": 3, "disagree": 0}, "on_each_pair's_order": {"agree": 3, "disagree": 0}, "mean_difference": -0.0233, "mean_absolute_difference_as_percent_of_the_mean_size": 0.3, "mean_absolute_difference_in_changes_between_members_as_percent_of_their_mean_size": 4.9}, "r²SCAN-D4 against ωB97M-V": {"on_each_member's_sign": {"agree": 3, "disagree": 0}, "on_each_pair's_order": {"agree": 3, "disagree": 0}, "mean_difference": -0.0933, "mean_absolute_difference_as_percent_of_the_mean_size": 0.9, "mean_absolute_difference_in_changes_between_members_as_percent_of_their_mean_size": 15.4}, "B2GP-PLYP-D3(BJ) against ωB97M-V": {"on_each_member's_sign": {"agree": 3, "disagree": 0}, "on_each_pair's_order": {"agree": 3, "disagree": 0}, "mean_difference": -0.0767, "mean_absolute_difference_as_percent_of_the_mean_size": 0.7, "mean_absolute_difference_in_changes_between_members_as_percent_of_their_mean_size": 2.1}, "CCSD(T) against ωB97M-V": {"on_each_member's_sign": {"agree": 3, "disagree": 0}, "on_each_pair's_order": {"agree": 3, "disagree": 0}, "mean_difference": 0.0867, "mean_absolute_difference_as_percent_of_the_mean_size": 0.8, "mean_absolute_difference_in_changes_between_members_as_percent_of_their_mean_size": 2.8}}}, {"quantity": "the threshold at 0 K of dissociative attachment, with the electron on what remains, in eV", "methods_and_checks": ["A threshold is the least energy that an electron has to bring for the parts at rest, with no barrier or resonance calculated, and a negative one means that the step gives out energy. Single points in PySCF, in a triple-zeta basis with diffuse functions (quadruple zeta for CCSD(T)), on ωB97X-D3(BJ) structures, with a shared spin–orbit shift and, unless the value is vertical, zero-point energy. A member may never have been made. Each ion has the lowest form that any start reached. Other isomers weren't searched for, and may lie lower. Thresholds of attachment aren't checked against measurements."], "members": [{"member": "e⁻ + BH2Ph → BHPh⁻ + H (X = H)", "ωB97M-V": 3.91, "PBE0-D3(BJ)": 3.56, "r²SCAN-D4": 3.42, "B2GP-PLYP-D3(BJ)": 3.95, "CCSD(T)": 3.85}, {"member": "e⁻ + BMe2Ph → BMePh⁻ + CH3 (X = Me)", "note": "The methods disagree on the spin of BMePh⁻: the triplet is lower in PBE0-D3(BJ) and r²SCAN-D4, by up to 0.24 eV. The relaxed BMePh⁻ is taken as the singlet in every method.", "ωB97M-V": 4.03, "PBE0-D3(BJ)": 3.94, "r²SCAN-D4": 3.71, "B2GP-PLYP-D3(BJ)": 3.96, "CCSD(T)": 3.9}, {"member": "e⁻ + BPhCl2 → BPhCl⁻ + Cl (X = Cl)", "note": "The methods disagree on the spin of BPhCl⁻: the triplet is lower in PBE0-D3(BJ) and r²SCAN-D4, by up to 0.31 eV. The relaxed BPhCl⁻ is taken as the singlet in every method.", "ωB97M-V": 4.46, "PBE0-D3(BJ)": 4.52, "r²SCAN-D4": 4.48, "B2GP-PLYP-D3(BJ)": 4.47, "CCSD(T)": 4.33}], "agreement": {"margin": 0.05, "all methods": {"on_each_member's_sign": {"agree": 3, "disagree": 0}, "on_each_pair's_order": {"agree": 2, "disagree": 0, "too_close_to_tell": 1}}, "PBE0-D3(BJ) against ωB97M-V": {"on_each_member's_sign": {"agree": 3, "disagree": 0}, "on_each_pair's_order": {"agree": 3, "disagree": 0}, "mean_difference": -0.127, "mean_absolute_difference_as_percent_of_the_mean_size": 4.0, "mean_absolute_difference_in_changes_between_members_as_percent_of_their_mean_size": 74.5}, "r²SCAN-D4 against ωB97M-V": {"on_each_member's_sign": {"agree": 3, "disagree": 0}, "on_each_pair's_order": {"agree": 3, "disagree": 0}, "mean_difference": -0.263, "mean_absolute_difference_as_percent_of_the_mean_size": 6.7, "mean_absolute_difference_in_changes_between_members_as_percent_of_their_mean_size": 92.7}, "B2GP-PLYP-D3(BJ) against ωB97M-V": {"on_each_member's_sign": {"agree": 3, "disagree": 0}, "on_each_pair's_order": {"agree": 2, "disagree": 0, "too_close_to_tell": 1}, "mean_difference": -0.00667, "mean_absolute_difference_as_percent_of_the_mean_size": 1.0, "mean_absolute_difference_in_changes_between_members_as_percent_of_their_mean_size": 20.0}, "CCSD(T) against ωB97M-V": {"on_each_member's_sign": {"agree": 3, "disagree": 0}, "on_each_pair's_order": {"agree": 2, "disagree": 0, "too_close_to_tell": 1}, "mean_difference": -0.107, "mean_absolute_difference_as_percent_of_the_mean_size": 2.6, "mean_absolute_difference_in_changes_between_members_as_percent_of_their_mean_size": 12.7}}}]}